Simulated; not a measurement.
{"material": "amorphous Al₂Ti₂O₇ on Si", "family": "amorphous insulators on silicon, germanium and other cubic channels", "design": {"channel": "Si", "host": "Ti", "guest": "Al", "share": 0.5, "nitrogen": 0}, "what": "one periodic stack of amorphous Al₂Ti₂O₇ and Si(001), with two interfaces", "formula": "Al22Ti22O93Si88", "method": "A stack is periodic, with two abrupt interfaces on Si(001), and has no native oxide, interlayer, hydrogen or fixed charge. The insulator has just enough extra anions to take the electrons of the faces' cut bonds. The insulator was melted and quenched between the faces by the learned potential PET-MAD, with every mass set to 25 u, under restraints that keep the channel whole, its back bonds free of anions, the anions apart and the film unpolarised. Then r²SCAN relaxed it for up to about eight steps at one k-point, with the channel's inner planes held, and lined up the two sides by the potentials at their atoms. The insulator's edges are medians over 6 cells of the glass alone, which PET-MAD quenched and r²SCAN relaxed. They are from PBE0 with 1/ε∞ of exact exchange, in one snapshot of PET-MAD's zero-point and 300 K vibrations. The channel's edges are HSE06's at r²SCAN's lattice, with the valence edge raised as spin–orbit coupling raises r²SCAN's. The code is our DFT code, but for the channel's lattice and spin–orbit shift and the glass's ε∞, which are VASP's.", "check_against_measurements": {"summary": "This method failed its check, against internal photoemission from one group on 12 channels and photoemission from seven groups on silicon. Between channels, a change in the insulator's conduction edge over the channel's valence edge was 0.68 eV off (root mean square), where 0.5 was allowed and predicting no change gives 0.70. A change of insulator was 0.69 eV off for electrons, against 0.64, and 0.87 for holes, against 0.92. Without silica, both were about twice as far off as predicting no change. Against internal photoemission, the conduction edges of insulators other than silica lay 0.5 eV too low on silicon, on average, and 0.5 eV too high on germanium. Barriers for holes were 0.7 eV too high on average, and Al₂O₃'s and HfO₂'s on silicon 0.9 to 2.3 eV too high. Nine of the alloy channels weren't compared, SiGe among them. The channel's gap, which the barrier for electrons subtracts, is unchecked, as are the density, the permittivity and the bonds.", "properties": {}}, "caveats": ["The potential feels no long-range field, and it sets where the ions near the interface end up, and so the interface's dipole. Melting eight pairs again in r²SCAN moved their mean barriers by up to 0.7 eV, and the standard errors leave that out.", "A stack has a gap if r²SCAN gives it over 0.3 eV at its one k-point. The others are averaged in, and the mean is unsound if they are the majority.", "By our own rule, a cell is partly crystallised if its cations' strongest Bragg peak is over half a perfect crystal's. Glassy ones have 0.15 to 0.4 of it, and some lie between.", "The hybrid's gaps of these glasses can miss those of real films by about 2 eV either way. Silica's is 9.9 eV against a measured 8.9 (Afanas'ev and Stesmans, 2000)."], "against_photoemission": "This very pair wasn't compared. In the check's Al₂O₃ on Si, the insulator's conduction edge over the channel's valence edge is 1.37 eV below the median of 4 series of measurements (whose values span 0.6 eV), and the barrier for holes is 1.87 eV above the median of 6 series of measurements (whose values span 1.0 eV). In the check's Al₂Hf₂O₇ on Si, the insulator's conduction edge over the channel's valence edge is 0.76 eV below one group's measured value, and the barrier for holes is 1.77 eV above one group's measured value. In the check's AlLaO₃ on Si, the insulator's conduction edge over the channel's valence edge is within 0.1 eV of one group's measured value, and the barrier for holes is 0.36 eV above what follows from that group's gap of the insulator. In the check's TiO₂ on Si, the barrier for holes is 1.13 eV above one group's measured value. This design may miss by another amount.", "this_stack": {"electron_barrier_ev": null, "hole_barrier_ev": null, "r2scan_gap_at_one_k_point_ev": 0.013}, "mean_of_all_stacks": {"electron_barrier_ev": null, "hole_barrier_ev": null, "percent_with_a_gap": 10.0}, "partly_crystallised": false, "strongest_bragg_peak_of_the_cations": 0.227, "mean_atom_of_the_channel_faces": {"bonds_to_insulator_anions": 2.0, "bonds_to_insulator_cations": 0.0, "bonds_along_the_face": 0.0, "share_with_under_four_bonds": 0.0}, "largest_force_left_ev_angstrom": 0.071, "quench_ps": 14.1, "structure_from_learned_potential": {"lattice_angstrom": [[10.88, 0.0, 0.0], [0.0, 10.88, 0.0], [0.0, 0.0, 31.031]], "sites_fractional": [["Si", 0.9652, 0.9435, 0.4413], ["Si", 0.2391, 0.2653, 0.4483], ["Si", 0.0268, 0.5284, 0.4332], ["Si", 0.232, 0.7342, 0.4325], ["Si", 0.5203, 0.0288, 0.4401], ["Si", 0.7371, 0.2247, 0.4384], ["Si", 0.5683, 0.5338, 0.4488], ["Si", 0.7536, 0.7514, 0.4278], ["Si", 0.1311, 0.3764, 0.3945], ["Si", 0.3681, 0.1362, 0.4003], ["Si", 0.1189, 0.8727, 0.3917], ["Si", 0.3936, 0.6207, 0.4011], ["Si", 0.6337, 0.3779, 0.3977], ["Si", 0.8784, 0.1111, 0.3975], ["Si", 0.6192, 0.8836, 0.3929], ["Si", 0.8799, 0.623, 0.3886], ["Si", 0.0004, 0.2469, 0.3533], ["Si", 0.2512, 0.0056, 0.3528], ["Si", 0.0011, 0.7506, 0.3471], ["Si", 0.2599, 0.5026, 0.3528], ["Si", 0.498, 0.2551, 0.3538], ["Si", 0.7512, 0.0016, 0.35], ["Si", 0.4981, 0.7498, 0.3516], ["Si", 0.7501, 0.4961, 0.3496], ["Si", 0.125, 0.125, 0.3068], ["Si", 0.375, 0.375, 0.3068], ["Si", 0.125, 0.625, 0.3068], ["Si", 0.375, 0.875, 0.3068], ["Si", 0.625, 0.125, 0.3068], ["Si", 0.875, 0.375, 0.3068], ["Si", 0.625, 0.625, 0.3068], ["Si", 0.875, 0.875, 0.3068], ["Si", 0.0, 0.0, 0.2629], ["Si", 0.25, 0.25, 0.2629], ["Si", 0.0, 0.5, 0.2629], ["Si", 0.25, 0.75, 0.2629], ["Si", 0.5, 0.0, 0.2629], ["Si", 0.75, 0.25, 0.2629], ["Si", 0.5, 0.5, 0.2629], ["Si", 0.75, 0.75, 0.2629], ["Si", 0.125, 0.375, 0.2191], ["Si", 0.375, 0.125, 0.2191], ["Si", 0.125, 0.875, 0.2191], ["Si", 0.375, 0.625, 0.2191], ["Si", 0.625, 0.375, 0.2191], ["Si", 0.875, 0.125, 0.2191], ["Si", 0.625, 0.875, 0.2191], ["Si", 0.875, 0.625, 0.2191], ["Si", 0.0, 0.25, 0.1753], ["Si", 0.25, 0.0, 0.1753], ["Si", 0.0, 0.75, 0.1753], ["Si", 0.25, 0.5, 0.1753], ["Si", 0.5, 0.25, 0.1753], ["Si", 0.75, 0.0, 0.1753], ["Si", 0.5, 0.75, 0.1753], ["Si", 0.75, 0.5, 0.1753], ["Si", 0.125, 0.125, 0.1315], ["Si", 0.375, 0.375, 0.1315], ["Si", 0.125, 0.625, 0.1315], ["Si", 0.375, 0.875, 0.1315], ["Si", 0.625, 0.125, 0.1315], ["Si", 0.875, 0.375, 0.1315], ["Si", 0.625, 0.625, 0.1315], ["Si", 0.875, 0.875, 0.1315], ["Si", 0.0022, 0.9954, 0.0874], ["Si", 0.2509, 0.2513, 0.0874], ["Si", 0.999, 0.497, 0.0863], ["Si", 0.2537, 0.7478, 0.0873], ["Si", 0.505, 0.9924, 0.0889], ["Si", 0.7553, 0.2483, 0.088], ["Si", 0.4977, 0.4985, 0.0875], ["Si", 0.7548, 0.7473, 0.0858], ["Si", 0.1235, 0.3727, 0.042], ["Si", 0.3789, 0.1176, 0.048], ["Si", 0.1286, 0.8698, 0.0432], ["Si", 0.3723, 0.6196, 0.042], ["Si", 0.6257, 0.3713, 0.0459], ["Si", 0.8784, 0.1212, 0.0441], ["Si", 0.6309, 0.875, 0.0425], ["Si", 0.877, 0.6188, 0.0397], ["Si", 0.0155, 0.2278, 0.9988], ["Si", 0.2311, 0.0251, 0.0033], ["Si", 0.0292, 0.7233, 0.9984], ["Si", 0.2305, 0.5101, 0.9961], ["Si", 0.528, 0.215, 0.0064], ["Si", 0.7421, 0.0164, 0.9977], ["Si", 0.5139, 0.7356, 0.0013], ["Si", 0.7131, 0.52, 0.9997], ["O", 0.5298, 0.1847, 0.8354], ["O", 0.031, 0.9685, 0.4865], ["O", 0.276, 0.4521, 0.7579], ["O", 0.46, 0.7901, 0.9569], ["Ti", 0.3966, 0.9479, 0.6837], ["Al", 0.3545, 0.3212, 0.9292], ["Al", 0.2546, 0.3105, 0.7293], ["Al", 0.6309, 0.1884, 0.5953], ["O", 0.7383, 0.0199, 0.8595], ["O", 0.8873, 0.688, 0.6325], ["O", 0.9463, 0.1441, 0.712], ["Ti", 0.1363, 0.2305, 0.825], ["Ti", 0.3286, 0.9154, 0.5137], ["O", 0.4923, 0.1209, 0.5753], ["O", 0.8401, 0.4264, 0.8772], ["O", 0.9764, 0.4849, 0.4791], ["Ti", 0.336, 0.1156, 0.5899], ["Al", 0.2398, 0.4862, 0.8125], ["O", 0.9406, 0.1426, 0.5429], ["O", 0.6186, 0.6326, 0.9907], ["O", 0.8049, 0.4006, 0.7828], ["O", 0.1537, 0.7309, 0.6139], ["O", 0.5157, 0.0203, 0.9101], ["O", 0.9949, 0.276, 0.7841], ["O", 0.9813, 0.6674, 0.5512], ["Ti", 0.2945, 0.7879, 0.8361], ["O", 0.4842, 0.4457, 0.8051], ["O", 0.2778, 0.4451, 0.9526], ["O", 0.601, 0.6554, 0.782], ["O", 0.2549, 0.9558, 0.7115], ["Al", 0.5056, 0.6056, 0.831], ["O", 0.325, 0.3433, 0.4812], ["O", 0.2983, 0.8893, 0.8839], ["O", 0.4785, 0.3666, 0.8921], ["O", 0.8707, 0.6089, 0.8128], ["O", 0.6533, 0.5617, 0.6599], ["O", 0.5124, 0.8334, 0.7191], ["O", 0.1349, 0.1986, 0.477], ["O", 0.9048, 0.8206, 0.8742], ["Ti", 0.0236, 0.5142, 0.535], ["O", 0.8712, 0.8723, 0.7881], ["O", 0.1817, 0.077, 0.8366], ["Al", 0.0818, 0.0949, 0.5147], ["O", 0.8507, 0.3574, 0.6916], ["O", 0.6176, 0.5548, 0.868], ["O", 0.5581, 0.033, 0.6609], ["O", 0.2286, 0.19, 0.7666], ["Ti", 0.9554, 0.7619, 0.8259], ["O", 0.3007, 0.4827, 0.6423], ["O", 0.3764, 0.2135, 0.6429], ["O", 0.2857, 0.9862, 0.9553], ["O", 0.8041, 0.9733, 0.9531], ["O", 0.6915, 0.2971, 0.5586], ["Ti", 0.6888, 0.4005, 0.6804], ["O", 0.8222, 0.6323, 0.7259], ["O", 0.4179, 0.3197, 0.7148], ["O", 0.2777, 0.3356, 0.8348], ["Al", 0.5109, 0.8227, 0.7806], ["O", 0.0887, 0.613, 0.6909], ["O", 0.2543, 0.2026, 0.9087], ["O", 0.3281, 0.6075, 0.8337], ["O", 0.6173, 0.9453, 0.7817], ["O", 0.6309, 0.4474, 0.7323], ["Ti", 0.1566, 0.5595, 0.6393], ["O", 0.4618, 0.9755, 0.485], ["O", 0.2283, 0.0421, 0.5416], ["O", 0.0436, 0.0138, 0.9118], ["Ti", 0.9322, 0.4187, 0.8256], ["Al", 0.9118, 0.0678, 0.5933], ["Al", 0.8447, 0.2807, 0.5329], ["O", 0.6633, 0.6526, 0.4534], ["Al", 0.5, 0.1995, 0.6827], ["O", 0.4463, 0.5966, 0.7113], ["O", 0.8537, 0.8435, 0.4522], ["O", 0.806, 0.2792, 0.4794], ["Al", 0.3604, 0.3565, 0.615], ["O", 0.974, 0.8496, 0.7015], ["O", 0.07, 0.9889, 0.7649], ["Ti", 0.4582, 0.4618, 0.745], ["Ti", 0.1975, 0.0484, 0.9007], ["O", 0.2657, 0.8101, 0.4763], ["O", 0.3397, 0.8867, 0.7882], ["O", 0.0439, 0.4459, 0.6289], ["O", 0.9801, 0.7885, 0.9562], ["O", 0.5582, 0.4765, 0.4961], ["O", 0.7963, 0.093, 0.7699], ["O", 0.1319, 0.63, 0.446], ["O", 0.1303, 0.6183, 0.9844], ["Ti", 0.6324, 0.0444, 0.7284], ["Al", 0.9962, 0.7666, 0.5937], ["O", 0.6578, 0.7919, 0.637], ["O", 0.1902, 0.4939, 0.545], ["Ti", 0.6625, 0.4244, 0.8986], ["Al", 0.4434, 0.3177, 0.8395], ["Al", 0.8868, 0.2837, 0.9043], ["O", 0.6811, 0.5675, 0.5736], ["O", 0.7603, 0.9652, 0.6974], ["Al", 0.3083, 0.3898, 0.5343], ["O", 0.4541, 0.2631, 0.9662], ["Al", 0.6933, 0.9511, 0.6446], ["Al", 0.2921, 0.8194, 0.6095], ["O", 0.6522, 0.2071, 0.7164], ["O", 0.478, 0.7693, 0.8343], ["Ti", 0.0043, 0.3037, 0.6606], ["O", 0.6011, 0.2904, 0.6426], ["O", 0.3607, 0.824, 0.5594], ["O", 0.6279, 0.1273, 0.4534], ["O", 0.1271, 0.1278, 0.9902], ["Ti", 0.6177, 0.116, 0.8801], ["O", 0.9524, 0.2729, 0.9545], ["O", 0.0829, 0.4832, 0.8221], ["O", 0.0028, 0.2687, 0.8625], ["O", 0.7172, 0.4591, 0.9515], ["Ti", 0.7485, 0.5669, 0.7722], ["Al", 0.9246, 0.9047, 0.9238], ["Ti", 0.2292, 0.0159, 0.7663], ["O", 0.7232, 0.2448, 0.9013], ["Al", 0.411, 0.9122, 0.9272], ["Ti", 0.9255, 0.9813, 0.7338], ["O", 0.7458, 0.0672, 0.6063], ["Al", 0.602, 0.4482, 0.5496], ["O", 0.9594, 0.9186, 0.5954], ["O", 0.6356, 0.121, 0.9894], ["O", 0.2699, 0.2717, 0.5748], ["Ti", 0.9434, 0.6919, 0.6902], ["Ti", 0.5276, 0.7046, 0.6782], ["O", 0.398, 0.7728, 0.6505], ["O", 0.9807, 0.1783, 0.6266], ["Al", 0.728, 0.6494, 0.617], ["O", 0.4473, 0.4137, 0.5695], ["O", 0.3102, 0.9757, 0.6282], ["O", 0.9264, 0.3978, 0.5562], ["O", 0.1255, 0.7666, 0.8251], ["O", 0.1435, 0.3025, 0.6904], ["Al", 0.7576, 0.9745, 0.808], ["O", 0.4525, 0.0758, 0.7239], ["Ti", 0.8625, 0.2454, 0.7483]]}, "structure_after_r2scan": {"lattice_angstrom": [[10.88, 0.0, 0.0], [0.0, 10.88, 0.0], [0.0, 0.0, 31.031]], "sites_fractional": [["Si", 0.9636, 0.9439, 0.4409], ["Si", 0.2386, 0.2644, 0.4473], ["Si", 0.0223, 0.5296, 0.4322], ["Si", 0.2279, 0.7331, 0.4328], ["Si", 0.5181, 0.0273, 0.4401], ["Si", 0.7341, 0.2231, 0.4386], ["Si", 0.5664, 0.5359, 0.4482], ["Si", 0.7525, 0.752, 0.4275], ["Si", 0.129, 0.3768, 0.3945], ["Si", 0.3661, 0.1343, 0.4001], ["Si", 0.1176, 0.873, 0.3916], ["Si", 0.3921, 0.6216, 0.4016], ["Si", 0.6315, 0.378, 0.3979], ["Si", 0.8773, 0.1117, 0.3975], ["Si", 0.6173, 0.8837, 0.3929], ["Si", 0.8775, 0.6238, 0.3877], ["Si", 0.9997, 0.2465, 0.3531], ["Si", 0.2504, 0.0044, 0.3527], ["Si", 0.0006, 0.7506, 0.3471], ["Si", 0.259, 0.5026, 0.3531], ["Si", 0.4972, 0.2542, 0.354], ["Si", 0.7506, 0.0011, 0.3503], ["Si", 0.4974, 0.7493, 0.3518], ["Si", 0.7485, 0.495, 0.3496], ["Si", 0.125, 0.125, 0.3068], ["Si", 0.375, 0.375, 0.3068], ["Si", 0.125, 0.625, 0.3068], ["Si", 0.375, 0.875, 0.3068], ["Si", 0.625, 0.125, 0.3068], ["Si", 0.875, 0.375, 0.3068], ["Si", 0.625, 0.625, 0.3068], ["Si", 0.875, 0.875, 0.3068], ["Si", 0.0, 0.0, 0.2629], ["Si", 0.25, 0.25, 0.2629], ["Si", 0.0, 0.5, 0.2629], ["Si", 0.25, 0.75, 0.2629], ["Si", 0.5, 0.0, 0.2629], ["Si", 0.75, 0.25, 0.2629], ["Si", 0.5, 0.5, 0.2629], ["Si", 0.75, 0.75, 0.2629], ["Si", 0.125, 0.375, 0.2191], ["Si", 0.375, 0.125, 0.2191], ["Si", 0.125, 0.875, 0.2191], ["Si", 0.375, 0.625, 0.2191], ["Si", 0.625, 0.375, 0.2191], ["Si", 0.875, 0.125, 0.2191], ["Si", 0.625, 0.875, 0.2191], ["Si", 0.875, 0.625, 0.2191], ["Si", 0.0, 0.25, 0.1753], ["Si", 0.25, 0.0, 0.1753], ["Si", 0.0, 0.75, 0.1753], ["Si", 0.25, 0.5, 0.1753], ["Si", 0.5, 0.25, 0.1753], ["Si", 0.75, 0.0, 0.1753], ["Si", 0.5, 0.75, 0.1753], ["Si", 0.75, 0.5, 0.1753], ["Si", 0.125, 0.125, 0.1315], ["Si", 0.375, 0.375, 0.1315], ["Si", 0.125, 0.625, 0.1315], ["Si", 0.375, 0.875, 0.1315], ["Si", 0.625, 0.125, 0.1315], ["Si", 0.875, 0.375, 0.1315], ["Si", 0.625, 0.625, 0.1315], ["Si", 0.875, 0.875, 0.1315], ["Si", 0.9996, 0.9986, 0.0874], ["Si", 0.2479, 0.2541, 0.0876], ["Si", 0.9966, 0.4998, 0.0864], ["Si", 0.2514, 0.7506, 0.0874], ["Si", 0.5027, 0.9946, 0.089], ["Si", 0.7522, 0.2515, 0.088], ["Si", 0.4952, 0.5016, 0.0876], ["Si", 0.7519, 0.75, 0.086], ["Si", 0.1219, 0.3773, 0.0417], ["Si", 0.3763, 0.1211, 0.0484], ["Si", 0.1258, 0.8737, 0.0433], ["Si", 0.37, 0.6243, 0.0418], ["Si", 0.6221, 0.3749, 0.0456], ["Si", 0.8753, 0.1252, 0.0439], ["Si", 0.6284, 0.8787, 0.0423], ["Si", 0.8741, 0.6232, 0.0398], ["Si", 0.0125, 0.233, 0.9995], ["Si", 0.2273, 0.0305, 0.004], ["Si", 0.0253, 0.7289, 0.9988], ["Si", 0.227, 0.5175, 0.9966], ["Si", 0.5229, 0.2195, 0.0066], ["Si", 0.7373, 0.0223, 0.9982], ["Si", 0.511, 0.741, 0.0013], ["Si", 0.7093, 0.5264, 0.0009], ["O", 0.5235, 0.1959, 0.835], ["O", 0.0282, 0.9718, 0.4861], ["O", 0.2709, 0.4601, 0.7585], ["O", 0.457, 0.7982, 0.957], ["Ti", 0.3915, 0.9515, 0.6828], ["Al", 0.3505, 0.3304, 0.93], ["Al", 0.2502, 0.3193, 0.7303], ["Al", 0.6269, 0.1955, 0.595], ["O", 0.7295, 0.034, 0.8585], ["O", 0.8822, 0.6933, 0.6327], ["O", 0.9459, 0.1574, 0.7121], ["Ti", 0.1349, 0.2384, 0.8264], ["Ti", 0.325, 0.9149, 0.5137], ["O", 0.4883, 0.1254, 0.5752], ["O", 0.8376, 0.4384, 0.8778], ["O", 0.9645, 0.487, 0.4773], ["Ti", 0.3317, 0.1203, 0.5892], ["Al", 0.2344, 0.4983, 0.8126], ["O", 0.9388, 0.1469, 0.5429], ["O", 0.6145, 0.6373, 0.9894], ["O", 0.8062, 0.4154, 0.783], ["O", 0.1462, 0.7339, 0.615], ["O", 0.5085, 0.0309, 0.9091], ["O", 0.9969, 0.2914, 0.7849], ["O", 0.9797, 0.6692, 0.5509], ["Ti", 0.2894, 0.8004, 0.8361], ["O", 0.4806, 0.4569, 0.8059], ["O", 0.2756, 0.4556, 0.9526], ["O", 0.5935, 0.67, 0.7825], ["O", 0.2498, 0.9584, 0.7106], ["Al", 0.5006, 0.6185, 0.8318], ["O", 0.3285, 0.3413, 0.4793], ["O", 0.2944, 0.9004, 0.8841], ["O", 0.4745, 0.3749, 0.8931], ["O", 0.8628, 0.6263, 0.8133], ["O", 0.6454, 0.5701, 0.6613], ["O", 0.5047, 0.8399, 0.7194], ["O", 0.1332, 0.2016, 0.4767], ["O", 0.8996, 0.8343, 0.8744], ["Ti", 0.02, 0.5171, 0.5324], ["O", 0.8679, 0.8871, 0.7882], ["O", 0.176, 0.0851, 0.8379], ["Al", 0.0789, 0.0983, 0.5142], ["O", 0.8454, 0.3636, 0.6929], ["O", 0.6119, 0.5653, 0.8687], ["O", 0.5511, 0.0388, 0.6612], ["O", 0.2277, 0.1986, 0.7677], ["Ti", 0.9503, 0.7768, 0.826], ["O", 0.2893, 0.4893, 0.6409], ["O", 0.3682, 0.2207, 0.6415], ["O", 0.2826, 0.9944, 0.9556], ["O", 0.7984, 0.9809, 0.953], ["O", 0.6887, 0.3041, 0.5586], ["Ti", 0.6816, 0.4034, 0.6824], ["O", 0.8148, 0.6483, 0.7265], ["O", 0.4111, 0.328, 0.714], ["O", 0.2729, 0.3485, 0.8354], ["Al", 0.5064, 0.8333, 0.7811], ["O", 0.0784, 0.6229, 0.6936], ["O", 0.2487, 0.2137, 0.9081], ["O", 0.3241, 0.6202, 0.8328], ["O", 0.6132, 0.9566, 0.7804], ["O", 0.6282, 0.4596, 0.7347], ["Ti", 0.1428, 0.5629, 0.6424], ["O", 0.4596, 0.9729, 0.4851], ["O", 0.2257, 0.0437, 0.5409], ["O", 0.0393, 0.0215, 0.9124], ["Ti", 0.9317, 0.4298, 0.8264], ["Al", 0.9071, 0.0708, 0.5929], ["Al", 0.8423, 0.2852, 0.5329], ["O", 0.6629, 0.6534, 0.4532], ["Al", 0.4901, 0.2085, 0.6817], ["O", 0.439, 0.6032, 0.7119], ["O", 0.8525, 0.8437, 0.4518], ["O", 0.8019, 0.2776, 0.4798], ["Al", 0.3496, 0.3636, 0.6135], ["O", 0.9673, 0.8642, 0.7003], ["O", 0.0685, 0.0009, 0.7642], ["Ti", 0.4557, 0.4687, 0.7455], ["Ti", 0.1931, 0.0577, 0.9019], ["O", 0.2597, 0.8105, 0.4765], ["O", 0.3374, 0.8963, 0.7879], ["O", 0.0321, 0.449, 0.6321], ["O", 0.9759, 0.7953, 0.9566], ["O", 0.5554, 0.4804, 0.4959], ["O", 0.7937, 0.1074, 0.7697], ["O", 0.1273, 0.63, 0.4466], ["O", 0.1266, 0.6248, 0.9842], ["Ti", 0.6235, 0.0561, 0.7275], ["Al", 0.9908, 0.7689, 0.5933], ["O", 0.6536, 0.7994, 0.6373], ["O", 0.1857, 0.4922, 0.5399], ["Ti", 0.6618, 0.4361, 0.8992], ["Al", 0.4386, 0.3299, 0.8404], ["Al", 0.883, 0.2953, 0.905], ["O", 0.6751, 0.5718, 0.5748], ["O", 0.7527, 0.9796, 0.6971], ["Al", 0.3068, 0.3908, 0.5317], ["O", 0.4466, 0.2659, 0.9665], ["Al", 0.6868, 0.9586, 0.6445], ["Al", 0.2858, 0.8211, 0.6097], ["O", 0.6388, 0.2186, 0.7163], ["O", 0.4735, 0.7827, 0.8354], ["Ti", 0.9973, 0.3003, 0.6636], ["O", 0.5959, 0.2935, 0.6421], ["O", 0.3551, 0.8241, 0.5596], ["O", 0.6252, 0.1259, 0.4535], ["O", 0.1239, 0.1328, 0.99], ["Ti", 0.6102, 0.1289, 0.8799], ["O", 0.9494, 0.2785, 0.9548], ["O", 0.0782, 0.5028, 0.823], ["O", 0.9976, 0.2808, 0.8627], ["O", 0.7178, 0.4637, 0.9524], ["Ti", 0.7432, 0.5814, 0.773], ["Al", 0.9206, 0.9128, 0.9251], ["Ti", 0.2281, 0.025, 0.7647], ["O", 0.7191, 0.2573, 0.9001], ["Al", 0.4073, 0.9205, 0.9274], ["Ti", 0.922, 0.9973, 0.7336], ["O", 0.7407, 0.0729, 0.6059], ["Al", 0.597, 0.4536, 0.5497], ["O", 0.9546, 0.9215, 0.5945], ["O", 0.6305, 0.1262, 0.9888], ["O", 0.2652, 0.275, 0.5728], ["Ti", 0.9358, 0.7063, 0.6908], ["Ti", 0.5228, 0.7091, 0.679], ["O", 0.3934, 0.7779, 0.6504], ["O", 0.9758, 0.1806, 0.6268], ["Al", 0.721, 0.6549, 0.6183], ["O", 0.4412, 0.4188, 0.5687], ["O", 0.3051, 0.9794, 0.6271], ["O", 0.927, 0.4009, 0.5558], ["O", 0.1211, 0.7819, 0.8248], ["O", 0.1412, 0.307, 0.6908], ["Al", 0.7528, 0.9884, 0.8072], ["O", 0.4425, 0.0837, 0.7227], ["Ti", 0.8608, 0.2614, 0.7503]]}, "definitions": "The barrier for holes is the channel's valence edge less the insulator's, and that for electrons is the insulator's conduction edge less the channel's. By our own rule, the glass's valence edge passes over one filled level for every 20 anions, which in oxides usually puts it 0.2 to 0.7 eV under the highest, and with nitrogen can put it further. Its conduction edge passes over up to as many empty levels that are spread over fewer than ten atoms.", "notes_on_the_results": {"why_null": "Most of this design's stacks have no gap, so charge can cross their interfaces and pin the line-up. The mean barriers are left null, as are those of each stack with no gap."}, "run_times": ["r²SCAN and HSE06 on the channel's crystal in our DFT code (8 atoms): 26 s on 16 vCPUs (Intel Xeon).", "melt, quench and vibrations of the glass with PET-MAD, 6 runs (110 atoms): 818 to 1,363 s each on 4 vCPUs (Intel Xeon).", "r²SCAN relaxation of the glass in our DFT code, 6 runs (110 atoms): 114 to 442 s each on 16 vCPUs (AMD EPYC, Intel Xeon).", "levels of the glass in our DFT code, once with HSE06 and twice with dielectric-dependent PBE0, 6 runs (110 atoms): 258 to 387 s each on 16 vCPUs (AMD EPYC, Intel Xeon).", "melt and quench of the insulator on the channel with PET-MAD, 10 runs (225 atoms): 564 to 2,998 s each on 16 vCPUs (AMD EPYC, Intel Xeon).", "r²SCAN relaxation of the stack in our DFT code, 10 runs (225 atoms): 128 to 226 s each on 16 vCPUs (AMD EPYC, Intel Xeon)."]}